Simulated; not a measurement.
{"formula": "Ba3Hf2O7", "space_group": "I4/mmm", "property": "point defect", "of": {"defect": "interstitial Ba"}, "method": {"name": "HSE06 supercell at one k-point, with the atoms held where r²SCAN left them after a search in PBEsol, and corrected for its size", "program": "VASP 6.6.1, with our DFT code for the band gap and the permittivities, and pydefect 0.10.1 for the correction"}, "notes": ["Charges from +2 to 0 were calculated, in a supercell of 108 atoms whose images lie 12.5 Å apart. There, at one mean-value k-point, away from Γ, VASP relaxed seven defect structures with PBEsol, and then, with r²SCAN, the best at each charge that the defect held. A relaxation stops, often at its first step in the second functional, once it is predicted to gain under 4 meV more in the first or 8 meV in the second, and that gain is counted. One that runs out of steps may have up to 50 meV left. The size correction (after Kumagai and Oba) uses a static permittivity of 22 to 34 by axis.", "Only its likeliest places were calculated, so a lower one may have been missed. Only the nearest neighbours are listed, so longer bonds may be left out.", "The remaining notes are on the crystal's structure and ground state.", "The gap in r²SCAN is typically 20 to 30% too narrow, by our tests."], "caution": "Some of these results are doubtful; see the notes after them.", "values": {"host_band_gap_eV": 5.19, "stable_charges": [2, 1, 0], "further_charges_may_be_stable": true, "transition_levels": [{"charges": "+2/+1", "above_valence_band_eV": 4.61, "below_conduction_band_eV": 0.58}, {"charges": "+1/0", "above_valence_band_eV": 4.75, "below_conduction_band_eV": 0.44}]}, "structure": {"cell": {"a": 4.174, "c": 21.815}, "sites": [["Ba", "2a", 0, 0, 0], ["Ba", "4e", 0, 0, 0.1861], ["Hf", "4e", 0, 0, 0.4032], ["O", "2b", 0, 0, 0.5], ["O", "4e", 0, 0, 0.3078], ["O", "8g", 0, 0.5, 0.0958]], "relaxed_in": "r²SCAN", "starting_structure": "a calculated one from the Materials Project"}, "ground_state": {"method": "r²SCAN", "program": "our DFT code", "energy_above_hull_meV_per_atom": 0, "magnetic_order": "none"}, "notes_on_the_results": {"notes": ["VASP then ran HSE06 on four of the defect's structures and on the perfect cell, with the atoms held. Those are the states that were stable in r²SCAN or might become so, and the hybrid hasn't tested any other charge. The valence-band top is the perfect cell's highest level, moved by r²SCAN's step from its k-point to the true top, and the gap of 5.2 eV is HSE06's by our DFT code. These values leave out spin–orbit coupling, which narrows the ground state's gap by 0.04 eV.", "As the Fermi level rises through the gap, the defect's charge goes from +2 to +1, then 0. (+2/+1) lies 4.61 eV above the valence-band top and 0.58 eV below the conduction-band bottom. (+1/0) lies 4.75 eV above the valence-band top and 0.44 eV below the conduction-band bottom. No negative state was found to be stable in the gap.", "Counting from the valence-band top, the study from r²SCAN's energies, in the same gap, has (+2/+1) at 4.42 eV; (+1/0) unsettled at 4.77 eV. That study's energy at a charge of +1 isn't plain r²SCAN's, whose self-interaction tends to spread a carrier. The trapped electron's energy is taken from its orbital, as calculated in the same structure without that carrier. Not all of that study's levels are settled.", "At a charge of +2, it has 6 O at 2.56 to 3.02 Å and 4 Ba at 3.03 Å. At a charge of +1, with one unpaired electron and 36% of the atoms' spin on one Ba, it has 6 O at 2.66 to 2.99 Å and 4 Ba at 3.00 Å. At a charge of 0, it has 6 O at 2.72 to 2.97 Å and 4 Ba at 2.98 to 3.02 Å.", "With self-interaction taken out, the study in r²SCAN traps an electron 0.77 eV from the conduction-band bottom, at a charge of +1. Methods can differ by half an eV or more on such a carrier, even on one structure.", "No run was made at a negative charge, since the search stops where PBEsol shows no level of the defect's own for more electrons, so such a state isn't ruled out.", "The charge +1 is stable by only 0.07 eV, which is within this method's error, so it may not be stable at all. HSE06 often makes so wide a gap too narrow, by a few tenths of an eV or, in the widest, by over 2 eV, so levels may lie further from one edge or both than is given, and one just inside the true gap may be missed."], "on_the_method": {"known_error": "This sort of defect wasn't checked systematically, but donors' levels deeper than 0.1 eV were 0.3 eV from measured ones on average, and anion vacancies' 0.5 eV."}}, "run_times": {"this_property": ["Our DFT code, r²SCAN single point (12 atoms, 64 k-points): 14 s on 4 vCPUs (AMD EPYC 7R43).", "Our DFT code, HSE06 single point with band energies (12 atoms, 25 k-points, bands at 5 k-points): 24 s on 16 vCPUs (AMD EPYC).", "Our DFT code, r²SCAN single point with band energies (12 atoms, 147 k-points, bands at 4 k-points): 14 s on 4 vCPUs (Intel Xeon Platinum 8488C).", "Our DFT code, r²SCAN DFPT Γ-point phonons, permittivity and Born charges with their ground state (12 atoms, 64 k-points, further k-points of its own for the field's response): 27 s on 16 vCPUs (Intel Xeon).", "pydefect, finite-size charge corrections, 13 runs: 2 to 8 s each on 4 vCPUs, summing to 47 s.", "Its runs, timed or not, include those on the perfect crystal, and the semilocal search for the defect's structures."]}}